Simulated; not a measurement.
{"material": "amorphous GaNdO₃ on Si", "family": "amorphous insulators on silicon, germanium and other cubic channels", "design": {"channel": "Si", "host": "Nd", "guest": "Ga", "share": 0.5, "nitrogen": 0}, "what": "one periodic stack of amorphous GaNdO₃ and Si(001), with two interfaces", "formula": "Ga23Nd23O85Si88", "method": "A stack is periodic, with two abrupt interfaces on Si(001), and has no native oxide, interlayer, hydrogen or fixed charge. The insulator has just enough extra anions to take the electrons of the faces' cut bonds. The insulator was melted and quenched between the faces by the learned potential PET-MAD, with every mass set to 25 u, under restraints that keep the channel whole, its back bonds free of anions, the anions apart and the film unpolarised. Then r²SCAN relaxed it for up to about eight steps at one k-point, with the channel's inner planes held, and lined up the two sides by the potentials at their atoms. The insulator's edges are medians over 6 cells of the glass alone, which PET-MAD quenched and r²SCAN relaxed. They are from PBE0 with 1/ε∞ of exact exchange, in one snapshot of PET-MAD's zero-point and 300 K vibrations. The channel's edges are HSE06's at r²SCAN's lattice, with the valence edge raised as spin–orbit coupling raises r²SCAN's. The code is our DFT code, but for the channel's lattice and spin–orbit shift and the glass's ε∞, which are VASP's.", "check_against_measurements": {"summary": "This method failed its check, against internal photoemission from one group on 12 channels and photoemission from seven groups on silicon. Between channels, a change in the insulator's conduction edge over the channel's valence edge was 0.68 eV off (root mean square), where 0.5 was allowed and predicting no change gives 0.70. A change of insulator was 0.69 eV off for electrons, against 0.64, and 0.87 for holes, against 0.92. Without silica, both were about twice as far off as predicting no change. Against internal photoemission, the conduction edges of insulators other than silica lay 0.5 eV too low on silicon, on average, and 0.5 eV too high on germanium. Barriers for holes were 0.7 eV too high on average, and Al₂O₃'s and HfO₂'s on silicon 0.9 to 2.3 eV too high. Nine of the alloy channels weren't compared, SiGe among them. The channel's gap, which the barrier for electrons subtracts, is unchecked, as are the density, the permittivity and the bonds.", "properties": {}}, "known_limit": "Where our DFT code holds a lanthanide's 4f shell in the core, it uses pslibrary's PAW files with an added f projector. That projector was set by agreement with VASP, so a repeat in VASP isn't wholly independent.", "caveats": ["The potential feels no long-range field, and it sets where the ions near the interface end up, and so the interface's dipole. Melting eight pairs again in r²SCAN moved their mean barriers by up to 0.7 eV, and the standard errors leave that out.", "A stack has a gap if r²SCAN gives it over 0.3 eV at its one k-point. The others are averaged in, and the mean is unsound if they are the majority.", "The learned potential treated Nd as La. DFT has Nd with its 4f shell in the core, so the edges leave out any 4f levels.", "By our own rule, a cell is partly crystallised if its cations' strongest Bragg peak is over half a perfect crystal's. Glassy ones have 0.15 to 0.4 of it, and some lie between.", "The hybrid's gaps of these glasses can miss those of real films by about 2 eV either way. Silica's is 9.9 eV against a measured 8.9 (Afanas'ev and Stesmans, 2000)."], "this_stack": {"electron_barrier_ev": 1.843, "hole_barrier_ev": 2.201, "r2scan_gap_at_one_k_point_ev": 0.188}, "mean_of_all_stacks": {"electron_barrier_ev": 1.195, "hole_barrier_ev": 2.85, "percent_with_a_gap": 80.0}, "partly_crystallised": false, "strongest_bragg_peak_of_the_cations": 0.228, "mean_atom_of_the_channel_faces": {"bonds_to_insulator_anions": 2.0, "bonds_to_insulator_cations": 0.0, "bonds_along_the_face": 0.0, "share_with_under_four_bonds": 0.062}, "largest_force_left_ev_angstrom": 0.171, "quench_ps": 13.8, "structure_from_learned_potential": {"lattice_angstrom": [[10.88, 0.0, 0.0], [0.0, 10.88, 0.0], [0.0, 0.0, 32.614]], "sites_fractional": [["Si", 0.0669, 0.0401, 0.4233], ["Si", 0.2566, 0.255, 0.4027], ["Si", 0.0288, 0.515, 0.4165], ["Si", 0.2392, 0.73, 0.4173], ["Si", 0.5214, 0.0192, 0.4139], ["Si", 0.727, 0.2241, 0.4166], ["Si", 0.47, 0.4396, 0.4172], ["Si", 0.7384, 0.7627, 0.4364], ["Si", 0.1227, 0.3825, 0.3684], ["Si", 0.3842, 0.1198, 0.3694], ["Si", 0.1343, 0.8798, 0.3785], ["Si", 0.3847, 0.6159, 0.3793], ["Si", 0.6237, 0.364, 0.3732], ["Si", 0.889, 0.1206, 0.3809], ["Si", 0.6355, 0.8707, 0.3791], ["Si", 0.8656, 0.6304, 0.3858], ["Si", 0.9955, 0.2476, 0.3332], ["Si", 0.2504, 0.997, 0.3323], ["Si", 0.9943, 0.7523, 0.3385], ["Si", 0.2569, 0.5073, 0.3323], ["Si", 0.5022, 0.2494, 0.3298], ["Si", 0.758, 0.9981, 0.3365], ["Si", 0.5046, 0.7489, 0.3366], ["Si", 0.7515, 0.5044, 0.3371], ["Si", 0.125, 0.125, 0.2919], ["Si", 0.375, 0.375, 0.2919], ["Si", 0.125, 0.625, 0.2919], ["Si", 0.375, 0.875, 0.2919], ["Si", 0.625, 0.125, 0.2919], ["Si", 0.875, 0.375, 0.2919], ["Si", 0.625, 0.625, 0.2919], ["Si", 0.875, 0.875, 0.2919], ["Si", 0.0, 0.0, 0.2502], ["Si", 0.25, 0.25, 0.2502], ["Si", 0.0, 0.5, 0.2502], ["Si", 0.25, 0.75, 0.2502], ["Si", 0.5, 0.0, 0.2502], ["Si", 0.75, 0.25, 0.2502], ["Si", 0.5, 0.5, 0.2502], ["Si", 0.75, 0.75, 0.2502], ["Si", 0.125, 0.375, 0.2085], ["Si", 0.375, 0.125, 0.2085], ["Si", 0.125, 0.875, 0.2085], ["Si", 0.375, 0.625, 0.2085], ["Si", 0.625, 0.375, 0.2085], ["Si", 0.875, 0.125, 0.2085], ["Si", 0.625, 0.875, 0.2085], ["Si", 0.875, 0.625, 0.2085], ["Si", 0.0, 0.25, 0.1668], ["Si", 0.25, 0.0, 0.1668], ["Si", 0.0, 0.75, 0.1668], ["Si", 0.25, 0.5, 0.1668], ["Si", 0.5, 0.25, 0.1668], ["Si", 0.75, 0.0, 0.1668], ["Si", 0.5, 0.75, 0.1668], ["Si", 0.75, 0.5, 0.1668], ["Si", 0.125, 0.125, 0.1251], ["Si", 0.375, 0.375, 0.1251], ["Si", 0.125, 0.625, 0.1251], ["Si", 0.375, 0.875, 0.1251], ["Si", 0.625, 0.125, 0.1251], ["Si", 0.875, 0.375, 0.1251], ["Si", 0.625, 0.625, 0.1251], ["Si", 0.875, 0.875, 0.1251], ["Si", 0.9995, 0.0002, 0.0814], ["Si", 0.2495, 0.2496, 0.0826], ["Si", 0.0009, 0.4999, 0.0833], ["Si", 0.2513, 0.7501, 0.084], ["Si", 0.4993, 0.0011, 0.0844], ["Si", 0.7521, 0.2442, 0.084], ["Si", 0.5, 0.499, 0.083], ["Si", 0.7513, 0.7496, 0.0828], ["Si", 0.123, 0.373, 0.0409], ["Si", 0.3751, 0.1231, 0.0418], ["Si", 0.1321, 0.8769, 0.0414], ["Si", 0.3776, 0.6278, 0.0418], ["Si", 0.6202, 0.3623, 0.0437], ["Si", 0.8712, 0.1221, 0.0389], ["Si", 0.625, 0.8785, 0.0432], ["Si", 0.88, 0.6273, 0.0407], ["Si", 0.9749, 0.2704, 0.9989], ["Si", 0.2736, 0.982, 0.9984], ["Si", 0.0357, 0.7348, 0.9986], ["Si", 0.2341, 0.5186, 0.0019], ["Si", 0.5143, 0.2234, 0.9979], ["Si", 0.7259, 0.0141, 0.9974], ["Si", 0.4842, 0.7748, 0.0009], ["Si", 0.7626, 0.4721, 0.0066], ["O", 0.07, 0.1087, 0.7418], ["O", 0.7175, 0.7055, 0.7809], ["O", 0.6204, 0.1238, 0.4299], ["O", 0.1601, 0.9799, 0.8162], ["Ga", 0.7918, 0.9577, 0.8842], ["O", 0.6353, 0.6933, 0.4654], ["O", 0.0723, 0.8582, 0.7024], ["O", 0.1402, 0.3184, 0.7914], ["O", 0.4237, 0.6034, 0.5172], ["O", 0.5539, 0.3913, 0.6343], ["O", 0.7715, 0.9428, 0.9576], ["Nd", 0.5108, 0.5986, 0.7528], ["Nd", 0.9442, 0.9921, 0.7949], ["O", 0.9006, 0.5324, 0.8076], ["Ga", 0.309, 0.8386, 0.5921], ["O", 0.2263, 0.4151, 0.5395], ["Ga", 0.4806, 0.3743, 0.684], ["Nd", 0.6719, 0.232, 0.5271], ["O", 0.8243, 0.4897, 0.6561], ["Ga", 0.0342, 0.7576, 0.5715], ["O", 0.6283, 0.387, 0.7119], ["Ga", 0.2236, 0.5097, 0.7128], ["O", 0.3889, 0.2283, 0.6899], ["O", 0.7357, 0.9872, 0.8247], ["Ga", 0.6863, 0.1498, 0.8384], ["O", 0.5473, 0.7199, 0.9607], ["O", 0.7335, 0.8007, 0.8855], ["O", 0.4739, 0.7845, 0.5853], ["O", 0.2719, 0.7642, 0.4641], ["O", 0.8422, 0.5627, 0.9002], ["O", 0.7985, 0.9464, 0.7253], ["O", 0.3577, 0.9975, 0.61], ["O", 0.1611, 0.1633, 0.4288], ["O", 0.9847, 0.7616, 0.6257], ["O", 0.5572, 0.0002, 0.5465], ["O", 0.6211, 0.4192, 0.8868], ["O", 0.0148, 0.3425, 0.6042], ["Ga", 0.5069, 0.3732, 0.8472], ["Nd", 0.1598, 0.9252, 0.8866], ["Nd", 0.2117, 0.2845, 0.9228], ["O", 0.8767, 0.3288, 0.5342], ["Nd", 0.6068, 0.9106, 0.773], ["O", 0.4421, 0.7686, 0.7944], ["O", 0.9902, 0.7845, 0.7842], ["Ga", 0.4183, 0.0932, 0.7223], ["O", 0.6893, 0.5201, 0.9673], ["O", 0.3873, 0.5094, 0.6976], ["O", 0.2895, 0.4664, 0.9596], ["O", 0.1314, 0.6245, 0.4261], ["Nd", 0.1272, 0.5014, 0.8293], ["Nd", 0.8519, 0.4857, 0.5778], ["O", 0.4566, 0.959, 0.4524], ["O", 0.748, 0.8101, 0.5493], ["O", 0.1316, 0.6223, 0.9907], ["O", 0.7521, 0.2909, 0.5995], ["Nd", 0.2096, 0.8067, 0.7749], ["Nd", 0.8587, 0.358, 0.9017], ["Ga", 0.073, 0.279, 0.7416], ["Ga", 0.9279, 0.5259, 0.701], ["Ga", 0.1275, 0.0089, 0.5242], ["Ga", 0.3933, 0.7496, 0.8512], ["Nd", 0.7071, 0.6145, 0.8485], ["O", 0.2797, 0.3121, 0.6135], ["O", 0.2321, 0.0384, 0.9554], ["O", 0.7844, 0.1938, 0.6718], ["Ga", 0.8399, 0.9153, 0.5175], ["O", 0.6719, 0.8876, 0.6332], ["O", 0.94, 0.3735, 0.7282], ["O", 0.4328, 0.0667, 0.7764], ["O", 0.0464, 0.0173, 0.4722], ["Ga", 0.7164, 0.3485, 0.6552], ["O", 0.1798, 0.3468, 0.7034], ["O", 0.615, 0.1141, 0.9847], ["O", 0.3925, 0.8975, 0.8787], ["O", 0.4584, 0.2331, 0.5515], ["O", 0.4544, 0.2636, 0.9545], ["Ga", 0.1362, 0.0144, 0.6984], ["Ga", 0.6241, 0.8758, 0.579], ["Ga", 0.1535, 0.3095, 0.5749], ["O", 0.2746, 0.1236, 0.8819], ["O", 0.9962, 0.6171, 0.5444], ["Nd", 0.4791, 0.0618, 0.9087], ["O", 0.0231, 0.452, 0.4613], ["Nd", 0.4674, 0.8658, 0.6635], ["O", 0.8028, 0.2706, 0.8371], ["O", 0.302, 0.974, 0.709], ["O", 0.7748, 0.276, 0.4598], ["O", 0.4919, 0.6334, 0.8735], ["Nd", 0.7672, 0.3609, 0.7719], ["O", 0.3485, 0.3502, 0.4278], ["O", 0.0027, 0.9036, 0.5437], ["O", 0.2048, 0.7504, 0.5602], ["O", 0.8224, 0.8545, 0.4635], ["O", 0.9545, 0.975, 0.8707], ["O", 0.2231, 0.7232, 0.8443], ["Nd", 0.4431, 0.824, 0.5034], ["O", 0.0955, 0.1639, 0.5472], ["Nd", 0.1789, 0.5869, 0.5057], ["O", 0.7218, 0.1551, 0.7655], ["Nd", 0.4338, 0.4321, 0.574], ["O", 0.2706, 0.7714, 0.6443], ["Ga", 0.8834, 0.6576, 0.7682], ["O", 0.2383, 0.5881, 0.7624], ["O", 0.1208, 0.1214, 0.6555], ["Ga", 0.2346, 0.2444, 0.6613], ["Nd", 0.4937, 0.5164, 0.9326], ["O", 0.9935, 0.7875, 0.9555], ["O", 0.0681, 0.3828, 0.883], ["O", 0.6426, 0.4691, 0.5401], ["O", 0.5219, 0.1986, 0.8439], ["Ga", 0.5778, 0.5583, 0.4975], ["Ga", 0.1142, 0.7442, 0.6624], ["O", 0.8676, 0.3758, 0.9885], ["Nd", 0.7855, 0.7203, 0.9468], ["O", 0.6919, 0.0923, 0.8942], ["Ga", 0.7246, 0.0989, 0.7123], ["O", 0.339, 0.3795, 0.8575], ["O", 0.8254, 0.0802, 0.5295], ["Nd", 0.9764, 0.2514, 0.4851], ["O", 0.5657, 0.0277, 0.7043], ["O", 0.5775, 0.4565, 0.8023], ["O", 0.0182, 0.2348, 0.9535], ["O", 0.5455, 0.4421, 0.4592], ["O", 0.2924, 0.9809, 0.5307], ["O", 0.3826, 0.8799, 0.9869], ["Ga", 0.4093, 0.0763, 0.5626], ["O", 0.5898, 0.7561, 0.7085], ["Nd", 0.9148, 0.1626, 0.6029], ["Nd", 0.7983, 0.7968, 0.6786], ["Nd", 0.2903, 0.1736, 0.8154], ["O", 0.0944, 0.5847, 0.6839]]}, "structure_after_r2scan": {"lattice_angstrom": [[10.88, 0.0, 0.0], [0.0, 10.88, 0.0], [0.0, 0.0, 32.614]], "sites_fractional": [["Si", 0.0571, 0.0511, 0.4247], ["Si", 0.2539, 0.2586, 0.4043], ["Si", 0.0261, 0.5146, 0.4169], ["Si", 0.2291, 0.7352, 0.4184], ["Si", 0.5132, 0.0182, 0.4138], ["Si", 0.72, 0.2234, 0.4177], ["Si", 0.4668, 0.4461, 0.4178], ["Si", 0.7143, 0.7861, 0.4434], ["Si", 0.1208, 0.384, 0.3679], ["Si", 0.3789, 0.1218, 0.369], ["Si", 0.1269, 0.886, 0.3796], ["Si", 0.3793, 0.6208, 0.3806], ["Si", 0.621, 0.3671, 0.3742], ["Si", 0.8845, 0.1251, 0.3811], ["Si", 0.6331, 0.8709, 0.3782], ["Si", 0.8633, 0.6315, 0.384], ["Si", 0.9948, 0.2477, 0.3335], ["Si", 0.2476, 0.9962, 0.3328], ["Si", 0.9935, 0.7534, 0.3388], ["Si", 0.2568, 0.5085, 0.333], ["Si", 0.502, 0.2499, 0.3309], ["Si", 0.758, 0.9989, 0.337], ["Si", 0.5026, 0.7474, 0.3369], ["Si", 0.7495, 0.5034, 0.337], ["Si", 0.125, 0.125, 0.2919], ["Si", 0.375, 0.375, 0.2919], ["Si", 0.125, 0.625, 0.2919], ["Si", 0.375, 0.875, 0.2919], ["Si", 0.625, 0.125, 0.2919], ["Si", 0.875, 0.375, 0.2919], ["Si", 0.625, 0.625, 0.2919], ["Si", 0.875, 0.875, 0.2919], ["Si", 0.0, 0.0, 0.2502], ["Si", 0.25, 0.25, 0.2502], ["Si", 0.0, 0.5, 0.2502], ["Si", 0.25, 0.75, 0.2502], ["Si", 0.5, 0.0, 0.2502], ["Si", 0.75, 0.25, 0.2502], ["Si", 0.5, 0.5, 0.2502], ["Si", 0.75, 0.75, 0.2502], ["Si", 0.125, 0.375, 0.2085], ["Si", 0.375, 0.125, 0.2085], ["Si", 0.125, 0.875, 0.2085], ["Si", 0.375, 0.625, 0.2085], ["Si", 0.625, 0.375, 0.2085], ["Si", 0.875, 0.125, 0.2085], ["Si", 0.625, 0.875, 0.2085], ["Si", 0.875, 0.625, 0.2085], ["Si", 0.0, 0.25, 0.1668], ["Si", 0.25, 0.0, 0.1668], ["Si", 0.0, 0.75, 0.1668], ["Si", 0.25, 0.5, 0.1668], ["Si", 0.5, 0.25, 0.1668], ["Si", 0.75, 0.0, 0.1668], ["Si", 0.5, 0.75, 0.1668], ["Si", 0.75, 0.5, 0.1668], ["Si", 0.125, 0.125, 0.1251], ["Si", 0.375, 0.375, 0.1251], ["Si", 0.125, 0.625, 0.1251], ["Si", 0.375, 0.875, 0.1251], ["Si", 0.625, 0.125, 0.1251], ["Si", 0.875, 0.375, 0.1251], ["Si", 0.625, 0.625, 0.1251], ["Si", 0.875, 0.875, 0.1251], ["Si", 0.9988, 0.0013, 0.0812], ["Si", 0.2483, 0.2505, 0.0822], ["Si", 0.9994, 0.5011, 0.0832], ["Si", 0.2492, 0.7519, 0.0838], ["Si", 0.4981, 0.0029, 0.0841], ["Si", 0.7515, 0.2455, 0.0832], ["Si", 0.5001, 0.4988, 0.0832], ["Si", 0.7512, 0.7497, 0.0827], ["Si", 0.1222, 0.3762, 0.0405], ["Si", 0.372, 0.123, 0.0407], ["Si", 0.1278, 0.8768, 0.0403], ["Si", 0.3767, 0.6272, 0.0427], ["Si", 0.6198, 0.3657, 0.0427], ["Si", 0.8723, 0.1243, 0.0376], ["Si", 0.6283, 0.8819, 0.0434], ["Si", 0.8751, 0.6248, 0.0398], ["Si", 0.9773, 0.2731, 0.9977], ["Si", 0.2742, 0.9764, 0.9974], ["Si", 0.0266, 0.7338, 0.9987], ["Si", 0.2314, 0.5241, 0.0016], ["Si", 0.5123, 0.2276, 0.9981], ["Si", 0.7242, 0.0188, 0.9959], ["Si", 0.4873, 0.7739, 0.0038], ["Si", 0.7614, 0.4711, 0.0032], ["O", 0.0401, 0.1295, 0.7422], ["O", 0.6798, 0.7276, 0.7793], ["O", 0.6121, 0.1225, 0.4279], ["O", 0.1289, 0.0083, 0.8157], ["Ga", 0.7606, 0.9738, 0.8885], ["O", 0.6111, 0.7146, 0.4703], ["O", 0.0747, 0.877, 0.7074], ["O", 0.1081, 0.3421, 0.7911], ["O", 0.3963, 0.6111, 0.5154], ["O", 0.5319, 0.4158, 0.6339], ["O", 0.7682, 0.9518, 0.9546], ["Nd", 0.4605, 0.6283, 0.7568], ["Nd", 0.9023, 0.0185, 0.7945], ["O", 0.8649, 0.5506, 0.804], ["Ga", 0.299, 0.8364, 0.5945], ["O", 0.2112, 0.4285, 0.5395], ["Ga", 0.463, 0.398, 0.6843], ["Nd", 0.6652, 0.2596, 0.5311], ["O", 0.7983, 0.5117, 0.6547], ["Ga", 0.0208, 0.7743, 0.573], ["O", 0.6149, 0.382, 0.7098], ["Ga", 0.1987, 0.5272, 0.7147], ["O", 0.3677, 0.2549, 0.6893], ["O", 0.6934, 0.0166, 0.8223], ["Ga", 0.6485, 0.1683, 0.8453], ["O", 0.554, 0.7156, 0.9643], ["O", 0.7032, 0.8161, 0.8848], ["O", 0.4565, 0.7851, 0.5797], ["O", 0.2496, 0.7724, 0.4654], ["O", 0.8174, 0.5894, 0.8922], ["O", 0.7649, 0.9505, 0.7263], ["O", 0.3432, 0.0029, 0.6063], ["O", 0.1558, 0.1704, 0.4296], ["O", 0.9756, 0.786, 0.6268], ["O", 0.5383, 0.0009, 0.5434], ["O", 0.595, 0.4462, 0.8833], ["O", 0.9943, 0.3656, 0.6041], ["Ga", 0.4733, 0.3978, 0.8456], ["Nd", 0.1287, 0.9564, 0.8853], ["Nd", 0.1839, 0.3307, 0.9152], ["O", 0.8567, 0.3628, 0.5318], ["Nd", 0.5706, 0.9316, 0.7729], ["O", 0.4035, 0.797, 0.7956], ["O", 0.9546, 0.8077, 0.785], ["Ga", 0.4018, 0.1324, 0.7258], ["O", 0.6958, 0.5159, 0.9613], ["O", 0.3655, 0.5251, 0.7018], ["O", 0.2867, 0.4769, 0.9582], ["O", 0.126, 0.625, 0.4252], ["Nd", 0.0834, 0.5281, 0.826], ["Nd", 0.8355, 0.5053, 0.5795], ["O", 0.4478, 0.949, 0.4496], ["O", 0.7406, 0.8271, 0.5558], ["O", 0.1278, 0.6261, 0.9896], ["O", 0.7343, 0.3121, 0.5985], ["Nd", 0.1694, 0.8304, 0.7775], ["Nd", 0.8218, 0.3897, 0.9004], ["Ga", 0.0376, 0.2997, 0.7418], ["Ga", 0.9021, 0.5489, 0.7001], ["Ga", 0.1125, 0.0268, 0.5259], ["Ga", 0.3549, 0.7684, 0.8526], ["Nd", 0.6696, 0.6403, 0.8463], ["O", 0.2598, 0.3321, 0.6144], ["O", 0.2392, 0.0249, 0.9526], ["O", 0.7684, 0.2, 0.6666], ["Ga", 0.8232, 0.9383, 0.5242], ["O", 0.6294, 0.9036, 0.6352], ["O", 0.9081, 0.3999, 0.7284], ["O", 0.4122, 0.106, 0.7795], ["O", 0.0275, 0.0375, 0.4733], ["Ga", 0.6952, 0.3622, 0.6545], ["O", 0.1503, 0.3659, 0.7041], ["O", 0.6142, 0.1197, 0.986], ["O", 0.3511, 0.9195, 0.8772], ["O", 0.4516, 0.2445, 0.5518], ["O", 0.4524, 0.2741, 0.9555], ["Ga", 0.1161, 0.0395, 0.7007], ["Ga", 0.6007, 0.8836, 0.58], ["Ga", 0.1342, 0.3298, 0.576], ["O", 0.2342, 0.1516, 0.8827], ["O", 0.9827, 0.6324, 0.5462], ["Nd", 0.4304, 0.0864, 0.9085], ["O", 0.0197, 0.4526, 0.4614], ["Nd", 0.4331, 0.9143, 0.667], ["O", 0.7617, 0.2913, 0.8394], ["O", 0.2859, 0.0136, 0.7103], ["O", 0.7667, 0.2692, 0.4614], ["O", 0.4577, 0.6529, 0.8743], ["Nd", 0.738, 0.38, 0.7731], ["O", 0.3485, 0.3526, 0.4281], ["O", 0.99, 0.9199, 0.5444], ["O", 0.1919, 0.767, 0.5587], ["O", 0.798, 0.8795, 0.4687], ["O", 0.9173, 0.9978, 0.8692], ["O", 0.1841, 0.7409, 0.8447], ["Nd", 0.4129, 0.8348, 0.506], ["O", 0.0772, 0.182, 0.5488], ["Nd", 0.1607, 0.6007, 0.5079], ["O", 0.7663, 0.1781, 0.7607], ["Nd", 0.415, 0.4389, 0.5738], ["O", 0.2581, 0.788, 0.6474], ["Ga", 0.8491, 0.6835, 0.7673], ["O", 0.215, 0.6117, 0.7635], ["O", 0.0987, 0.1408, 0.6555], ["Ga", 0.2113, 0.2663, 0.6624], ["Nd", 0.4844, 0.5327, 0.9335], ["O", 0.9772, 0.785, 0.956], ["O", 0.0275, 0.4158, 0.8816], ["O", 0.619, 0.4861, 0.5428], ["O", 0.4847, 0.2232, 0.8483], ["Ga", 0.5544, 0.5722, 0.4998], ["Ga", 0.0969, 0.7657, 0.6654], ["O", 0.8658, 0.3732, 0.9847], ["Nd", 0.7753, 0.7279, 0.9428], ["O", 0.6495, 0.0993, 0.8975], ["Ga", 0.7201, 0.114, 0.7115], ["O", 0.3039, 0.4021, 0.8547], ["O", 0.8144, 0.1034, 0.5371], ["Nd", 0.9636, 0.263, 0.4896], ["O", 0.5491, 0.0595, 0.7095], ["O", 0.5439, 0.4779, 0.7998], ["O", 0.0323, 0.2358, 0.9542], ["O", 0.5446, 0.4579, 0.4591], ["O", 0.2779, 0.0073, 0.5252], ["O", 0.384, 0.8739, 0.9889], ["Ga", 0.3969, 0.087, 0.5597], ["O", 0.5377, 0.7809, 0.7104], ["Nd", 0.899, 0.1826, 0.6062], ["Nd", 0.7329, 0.7985, 0.6827], ["Nd", 0.2529, 0.1944, 0.8153], ["O", 0.0713, 0.6056, 0.6859]]}, "definitions": "The barrier for holes is the channel's valence edge less the insulator's, and that for electrons is the insulator's conduction edge less the channel's. By our own rule, the glass's valence edge passes over one filled level for every 20 anions, which in oxides usually puts it 0.2 to 0.7 eV under the highest, and with nitrogen can put it further. Its conduction edge passes over up to as many empty levels that are spread over fewer than ten atoms.", "run_times": ["r²SCAN and HSE06 on the channel's crystal in our DFT code (8 atoms): 26 s on 16 vCPUs (Intel Xeon).", "melt, quench and vibrations of the glass with PET-MAD, 6 runs (105 atoms): 993 to 2,172 s each on 4 vCPUs (AMD EPYC, Intel Xeon).", "r²SCAN relaxation of the glass in our DFT code, 6 runs (105 atoms): 308 to 794 s each on 16 vCPUs (AMD EPYC, Intel Xeon).", "levels of the glass in our DFT code, once with HSE06 and twice with dielectric-dependent PBE0, 6 runs (105 atoms): 303 to 572 s each on 16 vCPUs (AMD EPYC, Intel Xeon).", "melt and quench of the insulator on the channel with PET-MAD, 10 runs (219 atoms): 493 to 1,803 s each on 16 vCPUs (AMD EPYC, Intel Xeon).", "r²SCAN relaxation of the stack in our DFT code, 10 runs (219 atoms): 179 to 443 s each on 16 vCPUs (Intel Xeon)."]}